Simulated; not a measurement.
{"formula": "Ba2TaMoN5", "space_group": "Cmc2_1", "property": "lattice thermal conductivity", "of": {"temperature_K": 300}, "method": {"name": "the phonons' Boltzmann equation with three-phonon, four-phonon and isotope scattering, and wave-like tunnelling between branches, on forces from r²SCAN", "program": "The DFT code, phono3py 4.13 and FourPhonon 1.3, with our own scripts for the force constants", "known_error": "In our test of r²SCAN near 300 K on 44 crystals that are bonded in three dimensions, it lay typically 13% above single crystals' measured values and 50% above polycrystals', and one in ten was off by a factor of 2."}, "notes": ["The crystal is taken as perfectly ordered, and any mixing of its elements on one kind of site, as in a solid solution, would usually lower the conductivity, and greatly if their masses differ widely.", "The conductivity is a mean over directions, for the perfect lattice as it is at 0 K, whether or not that survives to this temperature.", "The force constants were fitted to the forces in 78 randomly displaced supercells, with Born charges found by perturbation theory with r²SCAN.", "The strongest bonds set the cubic forces' share, which says little of a loosely held atom.", "The carriers' medians are weighted by the heat that each mode carries, and that of the free path needn't be the product of the other two. These medians follow whichever modes still carry the heat, so more scattering can raise them.", "The carriers' speed along a direction is only its part that way, and the figures that name no direction are of the mean.", "Branches are counted from the lowest at each wavevector.", "The phonons' mesh has 390 wavevectors, and a listed mode's share of the heat is that of all its equivalent wavevectors together. The modes nearest Γ also stand for the longer waves that the mesh misses, so their shares, and those of the lowest frequencies, depend on the mesh.", "Tunnelling between branches is in the conductivity, and is left out of the shares of the heat and of the medians.", "An element's sites are numbered in the order in which the structure lists them.", "Wavevectors q are in the reciprocal axes of the conventional cell.", "The values leave out spin–orbit coupling.", "The remaining notes are on the crystal's structure and ground state.", "The gap in r²SCAN is typically 20 to 30% too narrow, by our tests."], "values": {"conductivity_W_per_m_K": 3.1, "conductivity_by_axis_W_per_m_K": {"a": 5.7, "b": 1.5, "c": 2.0}, "isotopically_pure_conductivity_W_per_m_K": 3.1, "conductivity_in_100_nm_grains_W_per_m_K": 2.4, "conductivity_by_axis_within_one_100_nm_grain_W_per_m_K": {"a": 4.9, "b": 1.0, "c": 1.3}, "frequency_below_which_heat_is_carried_in_100_nm_grains_cm-1": {"50%": 80, "90%": 208}, "percent_of_heat_by_the_lowest_three_branches_in_100_nm_grains": 38, "lattice_thermal_diffusivity_mm2_per_s": 1.6, "isochoric_heat_capacity_MJ_per_m3_K": 1.93, "heat_carriers": {"median_free_path_nm": 14, "median_speed_km_per_s": 2.1, "median_lifetime_ps": 7.0, "percent_of_heat_capacity_that_carries_half_the_heat": 1.8}, "heat_carriers_along_the_best_direction": {"median_speed_km_per_s": 1.7, "median_lifetime_ps": 4.5, "percent_of_heat_capacity_that_carries_half_the_heat": 4.0}, "heat_carriers_along_the_worst_direction": {"median_speed_km_per_s": 1.7, "median_lifetime_ps": 17, "percent_of_heat_capacity_that_carries_half_the_heat": 0.16}, "frequency_below_which_heat_is_carried_cm-1": {"50%": 53, "90%": 175}, "percent_of_heat_by_frequency_cm-1": {"0 to 50": 49, "50 to 100": 20, "100 to 150": 16, "150 to 200": 7, "200 to 250": 0, "250 to 300": 1, "300 to 350": 1, "350 to 400": 1, "400 to 450": 1, "over 450": 5}, "percent_of_heat_by_branch": {"1": 22, "2": 14, "3": 15, "4": 3, "5": 5, "6": 1, "7 to 54": 40}, "modes_that_carry_the_most_heat": [{"branch": 3, "at": "q = (0, 0, 1/5)", "equivalent_wavevectors": 2, "frequency_cm-1": 25, "speed_km_per_s": 4.0, "lifetime_ps": 46, "percent_of_heat": 2.8}, {"branch": 3, "at": "q = (0, 1/3, 0)", "equivalent_wavevectors": 2, "frequency_cm-1": 27, "speed_km_per_s": 3.8, "lifetime_ps": 37, "percent_of_heat": 2.7}, {"branch": 1, "at": "q = (1/13, 1/3, 1/5)", "equivalent_wavevectors": 8, "frequency_cm-1": 22, "speed_km_per_s": 2.3, "lifetime_ps": 26, "percent_of_heat": 2.1}, {"branch": 2, "at": "q = (0, 0, 1/5)", "equivalent_wavevectors": 2, "frequency_cm-1": 15, "speed_km_per_s": 2.5, "lifetime_ps": 87, "percent_of_heat": 2.1}, {"branch": 1, "at": "q = (1/13, 0, 0)", "equivalent_wavevectors": 2, "frequency_cm-1": 18, "speed_km_per_s": 2.4, "lifetime_ps": 67, "percent_of_heat": 2.1}, {"branch": 3, "at": "q = (0, 1/3, 1/5)", "equivalent_wavevectors": 4, "frequency_cm-1": 40, "speed_km_per_s": 3.8, "lifetime_ps": 17, "percent_of_heat": 2.0}, {"branch": 1, "at": "q = (0, 0, 1/5)", "equivalent_wavevectors": 2, "frequency_cm-1": 13, "speed_km_per_s": 2.2, "lifetime_ps": 100, "percent_of_heat": 1.9}, {"branch": 3, "at": "q = (1/13, 0, 1/5)", "equivalent_wavevectors": 4, "frequency_cm-1": 46, "speed_km_per_s": 4.6, "lifetime_ps": 9.6, "percent_of_heat": 1.7}], "heat_capacity_weighted_anharmonic_linewidth_percent_of_frequency": 2.5, "cubic_forces_at_classical_thermal_displacements_percent_of_harmonic": 15, "four_phonon_percent_of_heat_carrying_phonons_scattering": 7, "tunnelling_percent_of_conductivity": 8}, "structure": {"cell": {"a": 3.35, "b": 15.751, "c": 11.41}, "sites": [["Ba", "4a", 0, 0.1168, 0], ["Ba", "4a", 0, 0.1358, 0.3551], ["Ta", "4a", 0, 0.2138, 0.6427], ["Mo", "4a", 0, 0.4417, 0.2312], ["N", "4a", 0, 0.0382, 0.6513], ["N", "4a", 0, 0.2932, 0.0395], ["N", "4a", 0, 0.3274, 0.2765], ["N", "4a", 0, 0.3282, 0.6722], ["N", "4a", 0, 0.4968, 0.3649]], "relaxed_in": "r²SCAN", "starting_structure": "a calculated one from the Alexandria database"}, "ground_state": {"method": "r²SCAN", "program": "dft", "energy_above_hull_meV_per_atom": 60, "magnetic_order": "none"}, "notes_on_the_results": {"notes": ["The conductivity would be 8% higher without four-phonon scattering, and 4% lower in the relaxation-time approximation.", "Our own correction for the longest sound waves, which phono3py's mesh samples poorly, gives 11% of the conductivity.", "The grains' walls are taken to scatter every phonon. The conductivity in grains includes 0.23 W/(m K) of tunnelling, which was calculated again with the walls' scattering added to the modes' widths. The values by axis within one grain include tunnelling.", "Tunnelling isn't calculated again for the mean values without four-phonon scattering and with one isotope of each element, but is held at 0.23 W/(m K).", "By the fitted force constants, the lowest optical mode at Γ is 45 cm⁻¹, moving the atoms mostly along a, with 53% of its kinetic energy on Ta and 38% on Ba (24% on Ba1 and 15% on Ba2); and the lowest mode of the waves that double the cell, at q = (0, 0, 1/2), is 30 cm⁻¹, moving the atoms mostly along a, with 43% of its kinetic energy on Ba (24% on Ba1 and 20% on Ba2), 36% on Ta and 11% on Mo. Under 40 cm⁻¹ the fit can be off by tens of cm⁻¹, and can hide a weak instability. A mode can be low because its atoms are heavy, so these shares needn't show which atom is held most loosely.", "A separate calculation of its harmonic spectrum, by frozen waves, found no imaginary mode at its own wavevectors."]}, "run_times": {"this_property": ["Drawing of randomly displaced supercells: 2 s on 4 vCPUs (AMD EPYC).", "r²SCAN single point, 82 runs: from 9 s (54 atoms, 2×2×2 k-mesh) to 1.7 min (90 atoms, 10 k-points) on 16 vCPUs (Intel Xeon), summing to 38 min.", "r²SCAN DFPT permittivity and Born charges with their ground state (18 atoms, 81 k-points, further k-points of its own for the field's response): 36 s on 16 vCPUs (Intel Xeon).", "phono3py and FourPhonon, phonon Boltzmann transport with three-phonon scattering and randomly sampled four-phonon processes, after a fit of force constants to given forces (18 atoms, 390 three-phonon q-points): 5.3 min on 16 vCPUs (AMD EPYC).", "Together these used 12 vCPU-hours."]}}